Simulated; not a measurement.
{"formula": "Y2AuAl2", "space_group": "C2/m", "property": "plasma frequency and Fermi velocity", "method": {"name": "r²SCAN", "program": "The DFT code and BoltzTraP2 26.3.1", "known_error": "In our tests on 28 metals, its plasma frequencies missed the measured ones by 13% in the median and were mostly too high, most of all in the magnets Fe and FeSn, at 1.7 and 2.6 times the measured."}, "notes": ["BoltzTraP2 interpolated the bands from 707 irreducible k-points. The sums over the Fermi surface are at 300 K, without spin–orbit coupling. The plasma frequency is Drude's, unscreened. All electrons are taken to have one mean free path λ, which isn't calculated. Correlations that make electrons heavier are left out."], "values": {"plasma_frequency_eV": 2.68, "rms_fermi_velocity_1e5_m_per_s": 3.49, "resistivity_times_mean_free_path_1e-16_ohm_m2": 25.6, "lowest_plasma_frequency_eV": 1.98, "highest_plasma_frequency_eV": 3.28, "resistivity_times_mean_free_path_along_best_axis_1e-16_ohm_m2": 17.8, "resistivity_times_mean_free_path_along_worst_axis_1e-16_ohm_m2": 43.9}, "structure": {"cell": {"a": 10.73, "b": 4.466, "c": 10.667, "beta": 117.58}, "sites": [["Y", "4i", 0.0069, 0, 0.3279], ["Y", "4i", 0.1851, 0, 0.1079], ["Au", "4i", 0.2732, 0, 0.6593], ["Al", "4i", 0.3545, 0, 0.4447], ["Al", "4i", 0.481, 0, 0.1146]], "relaxed_in": "r²SCAN", "starting_structure": "a calculated one from the Alexandria database"}, "ground_state": {"method": "r²SCAN", "program": "dft", "energy_above_hull_meV_per_atom": 24, "magnetic_order": "none"}, "notes_on_the_results": {"notes": ["The plasma frequency is 3.28 eV along b, 2.63 along a and 1.98 normal to the ab plane, with a root mean square of 2.68. On their own k-mesh, these sums have 0.51 states per eV and atom at the Fermi level.", "The resistivity times λ is 17.8 × 10⁻¹⁶ Ω m² along b, 25.9 at 3° from a and 43.9 at 3° from the normal to the ab plane, with a harmonic mean of 25.6."]}, "run_times": {"this_property": ["r²SCAN single point with band energies, 5 runs (10 atoms, 240 k-points): from 10 s (bands at 128 k-points) to 21 s (bands at 320 k-points) on 16 vCPUs (AMD EPYC), summing to 79 s.", "BoltzTraP2, band interpolation and Boltzmann transport, 3 runs (10 atoms, 8 bands): from 2 s (128 irreducible k-points) to 4 s (707 irreducible k-points) on 4 vCPUs (Intel Xeon), summing to 9 s.", "Together these used 22 vCPU-minutes."]}}